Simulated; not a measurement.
{"formula": "ZnBeS2", "space_group": "Pmc2_1", "property": "band gap", "method": {"name": "HSE06, without phonons or spin–orbit coupling, but for the values that name the coupling", "program": "dft"}, "notes": ["HSE06's band edges were sought on its k-mesh, at points where the ground state's bands lie at or near their edges, and where its own levels pointed to a narrower gap. So a place that symmetry doesn't fix is usually taken from those bands, and is only rough.", "Coordinates of k are in the reciprocal axes of the conventional cell."], "values": {"band_gap_eV": 4.4, "gap_type": "indirect", "valence_top_at": "Γ", "conduction_bottom_at": "near k = (0.48, 0.5, 0.33)", "least_direct_gap_eV": 4.52, "least_direct_gap_at": "Γ", "band_gap_with_spin_orbit_eV": 4.4}, "structure": {"cell": {"a": 3.6, "b": 6.298, "c": 5.957}, "sites": [["Zn", "2a", 0, 0.1715, 0], ["Be", "2b", 0.5, 0.34, 0.4966], ["S", "2a", 0, 0.1832, 0.3899], ["S", "2b", 0.5, 0.3545, 0.853]], "relaxed_in": "r²SCAN", "starting_structure": "a calculated one from the Alexandria database"}, "ground_state": {"method": "r²SCAN", "program": "dft", "energy_above_hull_meV_per_atom": 26, "band_gap_eV": 3.7, "magnetic_order": "none"}, "notes_on_the_results": {"notes": ["Spin–orbit coupling doesn't change the gap in r²SCAN on this structure, and so is taken not to change HSE06's."], "on_the_method": {"known_error": "In our tests on crystals other than halides to which it gave 4 to 6 eV, HSE06 missed 14 measured band gaps by 0.4 eV on average, nearly always too narrow, and 28 edges of absorption by as much, either way."}}, "run_times": {"this_property": ["HSE06 single point with band energies (8 atoms, 54 k-points, bands at 4 k-points): 22 s on 16 vCPUs (AMD EPYC).", "r²SCAN+SOC single point with band energies (8 atoms, 72 k-points, with a search for the band edges): 38 s on 16 vCPUs (AMD EPYC).", "Together these used 16 vCPU-minutes.", "Of these, the runs added for a study of the band edges with spin–orbit coupling used 10 vCPU-minutes."]}}